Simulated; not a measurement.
{"material": "amorphous Si₄₈Al₃₂Y₂₀ oxide", "family": "silicate glasses and oxynitrides", "design": {"base": "Si", "second": "Al", "second_percent": 32, "third": "Y", "third_percent": 20, "fourth": null, "fourth_percent": 0, "nitrogen": 0}, "nominal_atomic_percent": {"Al": 11.68, "O": 63.5, "Si": 17.52, "Y": 7.3}, "method": "One cell of this glass, which learned potentials quenched from the melt and DFT then relaxed. One cell's values scatter about the glass's. Springs kept the hot anions from pairing. So fast a quench leaves more disorder than a real glass has, and the composition may really crystallise or unmix. VASP then calculated the cells in r²SCAN+rVV10 at one k-point, without spin. A cell counts as relaxed if no force is over 0.15 eV/Å. A learned potential proposes how the ions follow a strain or a field, and directions in which it slides are pinned. That can leave one cell's modulus a fifth too high. The moduli are Voigt's averages, an upper bound. Neighbours are counted within 1.32 times the cation's usual distance to its three nearest anions, and their means are over the cations. The mean bond length averages each kind of bond's median. The formation energy is from the elements' crystals and molecules, whose runs had their own cutoff and k-meshes, with no correction. The electrons' responses are plain r²SCAN's. The spectrum is of independent electrons on a finer mesh, with the empty bands raised by HSE06's shift. Tauc's line is fitted where α is 30,000 to 200,000 per cm, and no gap is given where it ends well below the cells' lowest transitions. The index is at 633 nm, from ε∞ in a finite field, with that spectrum's dispersion.", "check_against_measurements": {"summary": "Against measurements on dense films and bulk glasses of oxides and oxynitrides, this method's mean error, and its root-mean-square error in a change, were: density 1% low and 5% (45 cases); Young's modulus 18% low and 21% (29 cases); index 1% high and 3% (34 cases); dielectric constant κ 3% low and 37% (76 cases); Tauc gap 13% low and 23% (31 cases, and 1 with no value). Over amorphous materials of all sorts, they were 1% high and 2% for 50 bond lengths, and 1% high and 13% for 53 coordination numbers. No formation energy or thermal conductivity was compared.", "properties": {"density": {"bar": "met", "least_change_taken_as_resolved": "12%"}, "Young's modulus": {"bar": "missed, with an error in a change of 21% (23% among films), against a bar of 11% and 64% for predicting no change", "least_change_taken_as_resolved": "26%"}, "refractive index": {"bar": "missed, with an error in a change of 4.1% among films, against a bar of 3.5% and 19% for predicting no change", "least_change_taken_as_resolved": "7%"}, "dielectric constant κ": {"bar": "missed, with an error in a change of 37% (45% among films), against a bar of 15% and 90% for predicting no change", "least_change_taken_as_resolved": "45%"}, "Tauc gap": {"bar": "missed, with an error in a change of 23%, against a bar of 9% and 39% for predicting no change", "least_change_taken_as_resolved": "26%"}, "mean bond length": {"bar": "missed, with an error in a change of 2.7% among films, against a bar of 2% and 22% for predicting no change", "least_change_taken_as_resolved": "4%"}, "mean coordination number": {"bar": "missed, with an error in a change of 13% (15% among films), against a bar of 10% and 69% for predicting no change", "least_change_taken_as_resolved": "17%"}}}, "atoms_in_the_cell": {"Al": 11, "O": 63, "Si": 18, "Y": 7}, "density_g_per_cm3": 3.103, "youngs_modulus_gpa": 85.079, "mean_coordination": 4.694, "mean_bond_length_angstrom": 1.879, "formation_energy_ev_per_atom": -3.216, "static_dielectric_constant": 7.678, "refractive_index": 1.627, "tauc_gap_ev": 6.56, "bulk_modulus_gpa": 57.853, "shear_modulus_gpa": 33.899, "electronic_dielectric_constant": 2.607, "hse06_gap_between_levels_at_gamma_ev": 6.235, "failures": [], "structure_from_the_learned_potential": {"cubic_cell_side_angstrom": 10.95, "positions_angstrom": {"Al": [[4.718, 0.544, 5.304], [1.008, 8.434, 2.994], [6.979, 6.121, 5.24], [10.731, 2.832, 10.825], [3.188, 7.38, 6.07], [7.588, 1.696, 6.196], [9.651, 9.803, 5.855], [0.259, 1.311, 8.496], [8.565, 1.182, 1.434], [1.866, 10.178, 5.595], [2.516, 7.004, 1.006]], "O": [[8.72, 0.046, 0.102], [7.822, 2.514, 7.688], [0.308, 8.805, 9.292], [2.206, 8.777, 6.61], [10.513, 8.962, 1.997], [4.885, 0.7, 3.523], [1.063, 6.034, 1.411], [0.195, 10.735, 5.803], [10.116, 2.792, 9.039], [0.892, 7.016, 3.964], [7.05, 1.503, 2.101], [6.279, 8.936, 7.478], [9.483, 9.127, 4.312], [6.158, 7.07, 9.366], [6.579, 6.421, 6.859], [4.281, 10.356, 8.315], [9.312, 2.785, 5.396], [10.088, 6.372, 10.414], [2.695, 10.185, 10.319], [1.933, 9.637, 3.916], [7.159, 4.77, 0.876], [8.877, 2.705, 0.493], [5.771, 4.97, 4.572], [8.085, 4.321, 9.545], [2.234, 4.608, 3.898], [5.079, 9.722, 5.101], [7.818, 9.49, 2.394], [10.025, 10.906, 8.541], [5.19, 8.949, 2.546], [3.783, 6.049, 1.625], [5.245, 3.237, 2.913], [6.863, 10.929, 9.032], [9.587, 0.391, 2.603], [3.928, 3.654, 0.368], [2.173, 8.59, 1.588], [3.959, 1.639, 9.581], [0.319, 1.695, 4.205], [8.902, 0.507, 5.839], [0.823, 4.268, 10.598], [6.277, 2.593, 10.533], [8.477, 5.334, 4.882], [1.896, 0.539, 8.218], [2.429, 2.121, 3.003], [6.865, 7.268, 1.318], [9.511, 8.698, 7.155], [6.451, 9.598, 0.232], [1.94, 6.774, 10.225], [6.529, 7.443, 4.136], [6.037, 0.604, 6.638], [2.974, 0.581, 5.586], [9.374, 4.652, 7.253], [1.214, 0.255, 1.876], [6.797, 2.445, 4.858], [0.549, 1.319, 10.339], [4.63, 1.254, 1.116], [4.36, 2.7, 5.426], [4.16, 7.354, 7.591], [3.984, 7.466, 4.528], [2.155, 5.991, 6.093], [0.362, 2.063, 6.785], [0.104, 4.696, 5.189], [8.595, 8.907, 9.633], [0.278, 2.751, 1.685]], "Si": [[9.347, 9.736, 2.853], [5.532, 1.676, 2.436], [9.883, 9.3, 8.581], [0.898, 1.625, 2.662], [1.334, 5.689, 4.729], [0.586, 5.865, 10.78], [3.16, 0.314, 9.156], [7.54, 3.532, 10.893], [8.873, 3.534, 8.303], [9.53, 4.404, 5.639], [6.586, 8.805, 1.649], [5.862, 10.435, 7.849], [5.225, 8.43, 4.198], [7.644, 10.151, 10.209], [10.37, 1.419, 5.599], [5.801, 7.395, 7.851], [5.543, 3.376, 4.579], [4.677, 2.373, 10.814]], "Y": [[7.923, 6.549, 10.419], [2.309, 4.099, 1.732], [3.238, 10.503, 2.314], [2.446, 8.444, 8.773], [5.707, 5.623, 2.322], [0.367, 10.25, 0.126], [2.182, 2.719, 5.245]]}}, "structure_relaxed_by_dft": {"cubic_cell_side_angstrom": 10.919, "positions_angstrom": {"Al": [[4.7, 0.534, 5.274], [1.003, 8.423, 2.987], [6.975, 6.121, 5.207], [10.705, 2.812, 10.792], [3.184, 7.35, 6.066], [7.579, 1.697, 6.158], [9.609, 9.748, 5.869], [0.247, 1.251, 8.49], [8.546, 1.184, 1.463], [1.881, 10.144, 5.544], [2.485, 6.999, 0.965]], "O": [[8.716, 0.03, 0.144], [7.776, 2.536, 7.645], [0.315, 8.782, 9.3], [2.199, 8.753, 6.575], [10.452, 8.949, 2.037], [4.847, 0.685, 3.488], [1.049, 6.011, 1.368], [0.195, 10.668, 5.742], [10.079, 2.745, 9.011], [0.88, 7.004, 3.953], [7.005, 1.526, 2.053], [6.282, 8.923, 7.474], [9.364, 9.065, 4.342], [6.144, 7.034, 9.347], [6.558, 6.416, 6.823], [4.3, 10.354, 8.349], [9.296, 2.762, 5.408], [10.068, 6.345, 10.324], [2.772, 10.204, 10.424], [1.978, 9.61, 3.871], [7.143, 4.736, 0.883], [8.866, 2.687, 0.493], [5.78, 4.962, 4.55], [8.082, 4.312, 9.521], [2.261, 4.616, 3.884], [5.057, 9.69, 5.089], [7.752, 9.479, 2.39], [9.957, 10.847, 8.493], [5.134, 8.92, 2.52], [3.752, 6.079, 1.63], [5.198, 3.235, 2.904], [6.886, 0.007, 9.002], [9.514, 0.394, 2.675], [3.985, 3.722, 0.372], [2.094, 8.58, 1.531], [3.883, 1.72, 9.53], [0.331, 1.712, 4.205], [8.882, 0.491, 5.849], [0.835, 4.234, 10.528], [6.27, 2.581, 10.449], [8.471, 5.321, 4.873], [1.861, 0.375, 8.271], [2.441, 2.137, 2.989], [6.833, 7.245, 1.302], [9.511, 8.611, 7.151], [6.407, 9.589, 0.219], [1.946, 6.756, 10.152], [6.507, 7.437, 4.107], [6.025, 0.608, 6.606], [2.965, 0.594, 5.608], [9.392, 4.637, 7.241], [1.187, 0.264, 1.891], [6.795, 2.426, 4.801], [0.537, 1.284, 10.323], [4.598, 1.283, 1.077], [4.364, 2.695, 5.422], [4.15, 7.359, 7.581], [3.964, 7.419, 4.518], [2.141, 5.971, 6.096], [0.392, 2.003, 6.793], [0.127, 4.655, 5.153], [8.564, 8.867, 9.63], [0.282, 2.758, 1.676]], "Si": [[9.27, 9.703, 2.893], [5.491, 1.681, 2.417], [9.851, 9.239, 8.575], [0.907, 1.642, 2.667], [1.341, 5.68, 4.717], [0.596, 5.832, 10.694], [3.164, 0.321, 9.195], [7.529, 3.509, 10.858], [8.855, 3.519, 8.276], [9.523, 4.387, 5.625], [6.536, 8.78, 1.632], [5.867, 10.427, 7.834], [5.189, 8.403, 4.175], [7.631, 10.132, 10.192], [10.356, 1.386, 5.591], [5.791, 7.382, 7.834], [5.539, 3.372, 4.563], [4.67, 2.416, 10.754]], "Y": [[7.907, 6.521, 10.392], [2.328, 4.109, 1.73], [3.234, 10.474, 2.167], [2.432, 8.48, 8.737], [5.671, 5.597, 2.29], [0.351, 10.189, 0.174], [2.19, 2.73, 5.244]]}}, "run_times": ["melt and quench on the learned potential PET-MAD-S 1.6 (with VASP's single points, to correct its pressure), 6 runs (96 to 104 atoms): 6,564 to 12,192 s each on 4 vCPUs (AMD EPYC).", "r²SCAN+rVV10 relaxation in VASP, 6 runs (96 to 104 atoms): 271 to 1,987 s each on 16 vCPUs (AMD EPYC, Intel Xeon).", "r²SCAN response to a field in VASP, 4 runs (96 to 101 atoms): 727 to 1,194 s each on 16 vCPUs (AMD EPYC, Intel Xeon).", "r²SCAN+rVV10 force constants in VASP, 4 runs (96 to 101 atoms): 433 to 777 s each on 16 vCPUs (AMD EPYC, Intel Xeon).", "r²SCAN+rVV10 elastic constants in VASP, 6 runs (96 to 104 atoms): 710 to 989 s each on 16 vCPUs (AMD EPYC, Intel Xeon).", "HSE06 levels in VASP, 4 runs (96 to 101 atoms): 114 to 205 s each on 16 vCPUs (AMD EPYC, Intel Xeon).", "r²SCAN optical spectrum in VASP, 4 runs (96 to 101 atoms): 350 to 706 s each on 16 vCPUs (AMD EPYC, Intel Xeon)."]}